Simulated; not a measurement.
{"formula": "ZnS2O6Cl2", "space_group": "P-3", "property": "relaxed structure and formation energy", "method": {"name": "r²SCAN+rVV10", "program": "dft", "known_error": "On layered crystals in our tests, it missed measured formation enthalpies by 0.08 eV per atom and volumes by 1.9% on average. Its competing phases and elements may have used any of our builds. Put on one zero, their energies agreed within 0.13 meV per atom in nine of ten, but about one magnetic run in fifty ended in another state."}, "notes": ["A learned potential took the relaxation's first steps, and DFT finished it. No distortion of lower symmetry was looked for, except any that an order of spins or orbitals brings, so the crystal may be unstable against one.", "The hull is built from a list of measured and predicted phases of these elements, in the same method. Most of those were relaxed by a learned potential and then loosely by DFT, which in a few left the potential's cell as it was.", "Our list of phases has no other structure of this formula, so none was compared.", "The gap in r²SCAN+rVV10 is typically 20 to 30% too narrow, by our tests."], "structure": {"cell": {"a": 4.882, "c": 9.57}, "sites": [["Zn", "1a", 0, 0, 0], ["S", "2d", "1/3", "2/3", 0.166], ["Cl", "2d", "1/3", "2/3", 0.3777], ["O", "6g", 0.0586, 0.3668, 0.1278]], "relaxed_in": "r²SCAN+rVV10", "before_relaxation": {"source": "a guess, made by putting other elements into another crystal's structure, and relaxing or resizing it with learned potentials", "space_group": "P-3", "cell": {"a": 5.047, "c": 9.796}, "sites": [["Zn", "1a", 0, 0, 0], ["S", "2d", "1/3", "2/3", 0.159], ["Cl", "2d", "1/3", "2/3", 0.3665], ["O", "6g", 0.0813, 0.3674, 0.1221]]}}, "values": {"formation_energy_eV_per_atom": -1.299, "energy_above_hull_meV_per_atom": 0, "cohesive_energy_eV_per_atom": 3.8, "band_gap_eV": 4.78, "gap_is_direct": false, "least_direct_gap_eV": 5.08, "density_g_per_cm3": 2.49, "volume_Å3_per_atom": 17.95, "magnetic_order": "none", "dimensions_of_bonding": 2, "is_polar": false, "nearest_neighbours_Å": {"S–O": 1.45, "S–Cl": 2.03, "Zn–O": 2.07}, "neighbours": {"Zn": "6 O at 2.07 Å [ZnO₆ octahedron]", "S": "3 O at 1.45 Å and 1 Cl at 2.03 Å", "Cl": "1 S at 2.03 Å", "O": "1 S at 1.45 Å and 1 Zn at 2.07 Å (S–O–Zn 133°)"}, "lowest_mixture_of_other_formulas": [{"formula": "ZnS2O7", "space_group": "P-1", "share_of_atoms": 0.606, "formation_energy_eV_per_atom": -1.479, "structure_is_by_analogy": true}, {"formula": "SO2Cl2", "space_group": "Fdd2", "share_of_atoms": 0.303, "formation_energy_eV_per_atom": -0.866, "structure_is_from": "the Materials Project"}, {"formula": "ZnCl2", "space_group": "P4_2/nmc", "share_of_atoms": 0.091, "formation_energy_eV_per_atom": -1.424, "structure_is_from": "the Materials Project"}], "energy_above_that_mixture_meV_per_atom": -11}, "notes_on_the_results": {"notes": ["Through its 6 O, Zn shares corners with 6 S. Through its 1 Cl and 3 O, S shares corners with 3 Zn.", "The strongest bonds, judged by their lengths, form layers, and the shortest contact between those is Cl–Cl at 3.66 Å.", "The formation energy is relative to hcp Zn, orthorhombic S₈, Cl₂ molecules and O₂ molecules.", "No moments survive from a start with parallel spins.", "The band gap is indirect, from M to Γ. The least direct gap lies at a point near k = (0.04, 0, 0.13). Here k is in the reciprocal axes of the conventional cell."]}, "run_times": {"relaxation_and_ground_state": ["The learned potential PET-MAD, first guess at the structure, which DFT may not use (11 atoms): 19 s on 4 vCPUs (Intel Xeon).", "r²SCAN+rVV10 single point (11 atoms, 48 k-points, spin-polarised): 8 s on 4 vCPUs (AMD EPYC).", "r²SCAN+rVV10 relaxation (11 atoms, 48 k-points, 9 steps): 14 s on 4 vCPUs (AMD EPYC).", "r²SCAN+rVV10 relaxation (11 atoms, 243 k-points, 2 steps): 7 s on 16 vCPUs (AMD EPYC).", "r²SCAN+rVV10 single point with band energies (11 atoms, 75 k-points, bands at 71 k-points): 7 s on 16 vCPUs (AMD EPYC).", "r²SCAN+rVV10 single point with band energies, 2 runs (11 atoms, 75 k-points): 6 s (bands at 17 k-points) and 10 s (bands at 15 k-points) on 4 vCPUs (AMD EPYC).", "Together these used 7.5 vCPU-minutes."]}}